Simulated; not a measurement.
{"material": "amorphous Si₆₇B₁₉Al₈Ca₆ oxide", "nominal_atomic_percent": {"Al": 2.85, "B": 6.77, "Ca": 2.14, "O": 64.35, "Si": 23.89}, "how_its_cells_were_made": "The learned potential PET-MAD-S 1.6 cooled 6 melts of about 100 atoms (starting temperature 4000 to 4400 K) at 110 to 120 K/ps, with its pressure corrected to DFT's, to 45% of their starting temperature, and then to 300 K in a few ps. VASP, in r²SCAN+rVV10 without spin, then relaxed each glass's atoms and volume at 0 K. Springs kept the hot anions from pairing. So fast a quench leaves more disorder than a real glass has, and the composition may really crystallise or unmix.", "caution": "Some of these results are doubtful; see the notes after them.", "cell": "Number 5 of 6. One cell's values scatter about the glass's.", "atoms_in_the_cell": {"Al": 2, "B": 6, "Ca": 3, "O": 63, "Si": 24}, "structure": {"method": "A learned potential's quench, last relaxed in r²SCAN+rVV10 by our DFT code.", "cubic_cell_side_angstrom": 11.252, "positions_angstrom": {"Al": [[5.24, 7.29, 7.43], [2.51, 3.84, 3.14]], "B": [[1.71, 10.87, 8.66], [3.19, 5.42, 8.52], [3.73, 8.47, 5.43], [3.22, 9.3, 3.08], [10.87, 6.6, 1.15], [10.97, 3.51, 7.32]], "Ca": [[1.04, 5.32, 10.2], [1.56, 6.1, 6.38], [4.6, 6.06, 4.08]], "O": [[5.6, 6.56, 10.75], [0.81, 7.04, 4.5], [3.13, 4.24, 4.81], [6.75, 6.62, 6.9], [8.13, 4.54, 5.89], [1.46, 0.78, 3.03], [2.84, 5.61, 2.62], [8.0, 6.12, 0.96], [10.4, 1.11, 1.71], [8.19, 10.88, 5.04], [10.63, 5.59, 2.08], [7.81, 2.29, 9.45], [4.43, 2.39, 6.45], [10.07, 4.2, 4.21], [8.14, 1.39, 0.51], [3.49, 10.58, 2.68], [9.56, 9.04, 8.45], [2.17, 6.31, 8.5], [0.44, 3.26, 9.91], [1.1, 6.73, 0.89], [10.33, 6.25, 11.01], [6.04, 1.15, 4.75], [8.07, 10.7, 9.93], [3.44, 2.34, 2.77], [7.56, 7.94, 3.01], [6.78, 4.07, 7.93], [4.7, 5.96, 8.47], [6.55, 10.46, 3.04], [4.13, 7.26, 5.97], [6.05, 8.73, 1.07], [3.06, 10.67, 8.57], [0.86, 3.52, 2.75], [0.87, 9.83, 8.36], [9.42, 3.38, 1.86], [10.08, 9.07, 4.47], [3.66, 7.35, 0.87], [5.76, 6.37, 2.13], [8.05, 1.44, 3.09], [10.52, 0.36, 4.18], [2.29, 8.47, 2.55], [8.3, 5.07, 9.83], [5.92, 4.05, 10.29], [10.07, 1.08, 9.88], [10.82, 2.28, 7.66], [0.01, 10.05, 2.09], [10.23, 7.76, 1.63], [3.99, 8.64, 4.09], [5.01, 8.85, 8.07], [9.48, 6.66, 5.09], [10.24, 9.54, 10.92], [3.39, 4.82, 9.94], [7.74, 5.39, 3.54], [3.17, 9.41, 6.23], [3.43, 0.69, 4.82], [3.15, 4.48, 7.38], [11.15, 4.69, 7.0], [8.27, 7.86, 10.29], [11.14, 8.05, 6.64], [8.58, 9.82, 1.58], [1.28, 0.84, 9.06], [5.0, 11.15, 6.83], [5.42, 4.7, 5.81], [10.36, 10.6, 6.57]], "Si": [[3.04, 0.83, 3.25], [8.97, 1.83, 1.81], [4.0, 3.89, 6.15], [4.74, 1.0, 5.7], [6.81, 5.03, 6.66], [9.77, 10.53, 5.08], [5.25, 7.33, 0.86], [0.01, 0.25, 2.75], [7.29, 3.83, 9.44], [4.94, 5.3, 9.98], [8.98, 9.31, 9.91], [7.18, 9.27, 2.15], [8.72, 6.34, 10.78], [8.5, 1.02, 10.23], [10.74, 7.69, 5.05], [8.93, 5.22, 4.68], [2.37, 6.99, 1.84], [10.12, 9.29, 1.26], [4.06, 10.01, 7.5], [0.07, 1.89, 9.26], [7.41, 6.44, 2.4], [7.22, 0.37, 3.97], [10.83, 9.38, 7.53], [10.64, 4.13, 2.68]]}}, "density": {"method": "The volume that VASP's r²SCAN+rVV10 gave after the learned potential's quench.", "known_error": "It was 4% from the measured density (root mean square) in 45 oxide glasses and dense films.", "g_per_cm3": 2.24}, "thermal_conductivity": {"method": "Calculated by the harmonic theory of Allen and Feldman, in r²SCAN+rVV10 without spin, by our plane-wave PAW DFT code. That relaxed the cell's atoms again at its volume, to 0.003 eV/Å, and found its force constants by perturbation theory, at 500 eV and Γ. They were interpolated to 4×4×4 wavevectors, with the long-ranged forces of the Born charges. A mode's diffusivity sums its couplings to the others by the heat flux, and we gave that sum's delta function a Gaussian's standard deviation of 1.6 meV, which is four spacings of the lower half of the modes. The modes have Bose–Einstein statistics, and the structure is frozen at every temperature. Anharmonicity, the long free paths of sound waves, any electrons' heat and a film's interfaces are left out.", "known_error": "It usually reads low, and it failed its check on films. For about 55 bulk oxide glasses at room temperature, it gave a median 0.8 of the measured value, and 0.65 to 1.1 for eight in ten. About a quarter of those were measured as diffusivities, which we multiplied by our own heat capacities. For 19 oxide and nitride films the median was 0.8 too, but that range was 0.5 to 1.6, and it predicted the changes between one laboratory's films no better than assuming none. In–Zn and In–Ga–Zn oxides read 0.45 to 0.75, and no oxide of Hf or Zr could be checked. Other temperatures are nearly unchecked, and the cold values can be much lower still, as Si₃N₄'s was at 100 K.", "at_300_k_w_per_m_k": 0.811, "along_x_y_and_z_at_300_k_w_per_m_k": [0.779, 0.91, 0.743], "by_temperature_w_per_m_k": {"100 K": 0.408, "150 K": 0.565, "200 K": 0.674, "250 K": 0.752, "300 K": 0.811, "400 K": 0.891, "500 K": 0.942, "600 K": 0.975}}, "dielectric_response": {"method": "Perturbation theory in r²SCAN+rVV10 by our DFT code, on a shifted 2×2×2 mesh, with the ions' part from the harmonic modes at Γ. One soft mode can dominate that part in a cell.", "known_error": "These weren't themselves checked against measurements. In 356 oxide cells both constants were a median 2% above those of a method in VASP, whose static constant erred by about 25% against measured oxides. That one was 1.6 to 1.8 times too high for five of nine films with much La or Zr, and only 0.4 to 0.6 of the four highest measured constants, those of Nb₂O₅, SrTa₂O₆, LaLuO₃ and a bismuth borate.", "electronic_dielectric_constant": 2.21, "static_dielectric_constant": 4.39, "mean_born_charges_e": {"Al": 2.61, "B": 2.16, "Ca": 2.27, "O": -1.6, "Si": 3.17}}, "notes_on_the_results": {"caution": ["In this cell, as last relaxed in r²SCAN+rVV10 by our DFT code, boron has only two neighbours within 2 Å at 1 of 6 sites. The learned potential's fast quench often leaves such atoms, which a real glass needn't have. In r²SCAN+rVV10, cells with them typically have a harmonic mode at 1,800 to 2,100 cm⁻¹, which cells without them lack."]}, "run_times": ["r²SCAN+rVV10 relaxation, perturbation theory with a field and Allen–Feldman sums in our DFT code (98 atoms): 436 s on 16 vCPUs (AMD EPYC)."]}